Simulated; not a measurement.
{"formula": "Zr2RhPt9", "space_group": "P4/mmm", "property": "Bader charges", "method": {"name": "r²SCAN, with Bader's analysis of the density", "program": "our DFT code", "known_error": "In our tests on over 100 crystals, our DFT code's and VASP's mean charges of an element differed by 0.01 e in the median, and by about 0.3 e at most, in perchlorates, where our DFT code's match a calculation with all the electrons."}, "notes": ["Sites are numbered by element in the order of the structure's list, and are given only where an element's atoms differ by 0.05 e or more.", "A Bader charge is not an oxidation state: in a salt it's usually smaller, and in an alloy it also counts how the atoms share the space.", "Our own script averages the atoms' charges, and gives any maximum of the density on a bond between two like atoms of a non-metal or metalloid to those atoms.", "Electrons between the atoms, as in an electride, count as an atom's unless the density has a maximum there.", "The values leave out spin–orbit coupling.", "The remaining notes are on the crystal's structure and ground state.", "The magnetic orders were compared without spin–orbit coupling, which is strong on Rh, and can change which is lowest.", "r²SCAN can give a metal moments that are too large, or that the real one lacks, and can choose the wrong order."], "values": {"mean_charges_e": {"Zr": 1.95, "Rh": 0.27, "Pt": -0.46}, "charges_of_unlike_sites_e": {"Pt1": -0.17, "Pt2": -0.6, "Pt3": -0.6, "Pt4": -0.4}, "mean_basin_volumes_Å3": {"Zr": 11.3, "Rh": 14.1, "Pt": 17.1}}, "structure": {"cell": {"a": 3.987, "c": 11.986}, "sites": [["Zr", "2g", 0, 0, 0.328], ["Rh", "1a", 0, 0, 0], ["Pt", "1c", 0.5, 0.5, 0], ["Pt", "2e", 0, 0.5, 0.5], ["Pt", "2h", 0.5, 0.5, 0.3325], ["Pt", "4i", 0, 0.5, 0.165]], "relaxed_in": "r²SCAN", "starting_structure": "a calculated one from the Alexandria database"}, "ground_state": {"method": "r²SCAN", "program": "our DFT code", "energy_above_hull_meV_per_atom": 45, "magnetic_order": "antiferromagnetic"}, "run_times": {"this_property": ["Our DFT code, r²SCAN single point with Bader charges (24 atoms, 280 k-points, spin-polarised): 89 s on 16 vCPUs (AMD EPYC)."]}}